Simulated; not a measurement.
{"formula": "NdFe2Si2", "space_group": "I4/mmm", "property": "orbital make-up of the electronic states", "method": {"name": "r²SCAN, with Löwdin's projections of the states", "program": "our DFT code", "known_error": "In our tests on 61 crystals, our DFT code and VASP agreed within 0.05 eV on a centre and 1 point on a share nine times in ten, but another choice of orbitals often changes a share by 10 to 60% of itself, and typically moves a centre by 0.1 eV, or by 0.3 for an early metal's d and 0.7 for a metal's p."}, "notes": ["Our DFT code projects the states on free atoms' orbitals, made orthogonal by Löwdin's method, and our own script averages over energy, so counts and shares are approximate.", "A shell's centre is the mean energy of the middle 80% of its filled states, over all its element's atoms, and its marks are the means around their 10% and 90% points. Its count includes its share of the bonds, so a formally empty shell has one too.", "Energies are from the Fermi level, and states are counted down to −12 eV, or −17 for Nd 5d and Si 3p. A shell may have gaps between its marks, so its centre is a mean and needn't be a level. Weight in a distant band can pull a mark far out, and the centre too.", "Densities of states are of both spins, and are converged to about 5%, except beside narrow peaks and in dips. Those at the Fermi level are averaged over about 0.1 eV, so beside a steep edge they take in its tail.", "The rest of the states lies in shells that aren't named, such as most elements' outer s, or in no orbital, as between the atoms. Most metals' empty p shells aren't projected on, so their neighbours' counts and shares take in part of that weight.", "The d shell of Nd is wide enough to take in part of the neighbours' states, so its weight in the filled states and at the Fermi level can be too high.", "The remaining notes are on the crystal's structure and ground state.", "Nd is calculated as trivalent, with its 4f electrons held in the core, so their moment and levels are left out. Its PAW file is pslibrary's, regenerated with an added f projector that was set by agreement with VASP.", "r²SCAN can give a metal moments that are too large, or that the real one lacks, and can choose the wrong order."], "values": {"filled_shells": {"Nd 5d": {"electrons_per_atom": 2.4, "centre_eV": -2.66, "lower_mark_eV": -7.7, "upper_mark_eV": -0.5}, "Fe 3d": {"electrons_per_atom": 6.7, "centre_eV": -2.66, "lower_mark_eV": -4.3, "upper_mark_eV": -0.6}, "Si 3p": {"electrons_per_atom": 3.1, "centre_eV": -3.12, "lower_mark_eV": -5.8, "upper_mark_eV": -1.0}}, "states_at_the_fermi_level_per_eV_per_atom": 0.28, "mean_states_per_eV_per_atom_in_ranges_from_the_fermi_level": {"−1.5 to 0 eV": 0.75, "−0.3 to 0 eV": 0.51, "0 to 0.3 eV": 0.29, "0 to 1.5 eV": 0.64}, "shares_at_the_fermi_level_percent": {"Fe 3d": 49, "Nd 5d": 22, "Si 3p": 20, "the rest": 9}, "states_at_the_fermi_level_per_eV_per_atom_of_its_element": {"Nd 5d": 0.31, "Fe 3d": 0.34, "Si 3p": 0.14}}, "structure": {"cell": {"a": 3.958, "c": 10.526}, "sites": [["Nd", "2a", 0, 0, 0], ["Fe", "4d", 0, 0.5, 0.25], ["Si", "4e", 0, 0, 0.3821]], "relaxed_in": "r²SCAN", "starting_structure": "a calculated one from the Materials Project"}, "ground_state": {"method": "r²SCAN", "program": "our DFT code", "energy_above_hull_meV_per_atom": 0, "magnetic_order_without_4f_moments": "ferromagnetic"}, "notes_on_the_results": {"notes": ["Within 1.5 eV of the Fermi level the density of states, per eV and atom and averaged over about 0.1 eV, is highest (1.19) at +1.00 eV. It stays above half of that from +0.68 to +1.33 eV. Within 1.5 eV of the Fermi level it is lowest (0.25) at +0.05 eV."]}, "run_times": {"this_property": ["Our DFT code, r²SCAN single point with density of states (5 atoms, 10×10×10 k-mesh, 18×18×18 k-mesh for the density of states, spin-polarised): 22 s on 16 vCPUs (AMD EPYC)."]}}